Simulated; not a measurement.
{"formula": "LiScO2", "space_group": "I4_1/amd", "property": "point defect", "of": {"defect": "interstitial Sc"}, "method": {"name": "r²SCAN supercell at one k-point, searched from several starting structures in PBEsol, corrected for its size, and set against HSE06's band edges", "program": "VASP 6.6.1, with our DFT code for the band edges and the permittivity, and pydefect 0.10.1 for the correction"}, "notes": ["Charges from +3 to −3 were calculated, in a supercell of 96 atoms whose images lie 10.0 Å apart. There, at one mean-value k-point, away from Γ, VASP relaxed 23 defect structures with PBEsol, and then, with r²SCAN, the best at each charge that the defect held. A relaxation stops, often at its first step in the second functional, once it is predicted to gain under 4 meV more in the first or 8 meV in the second, and that gain is counted. One that runs out of steps may have up to 50 meV left. The size correction (after Kumagai and Oba) uses a static permittivity of 17 to 35 by axis.", "Where Sc has a partly filled d or f shell, its levels are less sure, since r²SCAN misplaces such a shell.", "The remaining notes are on the crystal's structure and ground state.", "The gap in r²SCAN is typically 20 to 30% too narrow, by our tests."], "caution": "Some of these results are doubtful; see the notes after them.", "values": {"host_band_gap_eV": 5.75, "stable_charges": [3, 2, 1, 0], "further_charges_may_be_stable": true, "transition_levels": [{"charges": "+3/+2", "above_valence_band_eV": 4.65, "below_conduction_band_eV": 1.1}, {"charges": "+2/+1", "above_valence_band_eV": 5.04, "below_conduction_band_eV": 0.71}, {"charges": "+1/0", "above_valence_band_eV": null, "below_conduction_band_eV": null}], "formation_energy_with_fermi_level_at_valence_band_top_eV": {"+3": -11.55, "+2": -6.9, "+1": -1.85, "0": null, "-1": 9.7}, "formation_energy_with_fermi_level_in_mid_gap_eV": -2.91, "growth_for_these_energies": {"favours_the_defect": "most", "chemical_potentials_from_elements_at_0_K_eV": {"Sc": 0.0}, "in_equilibrium_with": ["elemental Sc"]}, "opposite_growth": {"chemical_potentials_from_elements_at_0_K_eV": {"Sc": -8.37}, "in_equilibrium_with": ["O₂ gas at 1000 K and 1 bar", "solid Li₂O from the Materials Project"], "adds_to_formation_energy_eV": 8.37}, "unpaired_electrons": {"+3": 0, "+2": 1, "+1": 2, "0": 3}, "capture_of_a_carrier": {"charge_before": 2, "captures": "hole", "zero_phonon_line_eV": 4.65, "relaxation_energy_eV": 0.69, "mean_phonon_energy_meV": 72, "huang_rhys_factor": 9.6, "classical_barrier_to_nonradiative_capture_eV": 5.67, "emission_peak_if_radiative_eV": 3.96, "emission_width_at_300_K_eV": 0.56}}, "structure": {"origin_choice": 2, "cell": {"a": 4.18, "c": 9.277}, "sites": [["Li", "4a", 0, 0.75, 0.125], ["Sc", "4b", 0, 0.25, 0.375], ["O", "8e", 0, 0.25, 0.1461]], "relaxed_in": "r²SCAN", "starting_structure": "a calculated one from the Materials Project"}, "ground_state": {"method": "r²SCAN", "program": "our DFT code", "energy_above_hull_meV_per_atom": 0, "magnetic_order": "none"}, "notes_on_the_results": {"notes": ["Aligned by the mean electrostatic potential, HSE06's valence-band top lies 0.72 eV below r²SCAN's, and its conduction-band bottom 0.49 eV above r²SCAN's, whose gap is 4.55 eV with the supercell's settings. Unless it is said below, a deep level stays put while those edges move, so its depth changes by that edge's shift.", "No negative state was found to be stable in the gap (though the crossing (0/−1) lies only 0.15 eV inside the conduction band). At a charge of 0 the electron has a wide orbital made of the band's own states, so that electron's energy is counted from the conduction-band bottom, and moves with it from r²SCAN to HSE06. It isn't clear whether one of its orbitals shifts with a band edge from r²SCAN to HSE06, which leaves its donor level (between 0.11 and 0.60 eV below the conduction-band bottom) unsettled.", "At a charge of +3, it has 6 O at 2.06 to 2.33 Å, and one Li atom has moved 3.6 Å away from it. At a charge of +2, with one unpaired electron and 40% of the atoms' spin on one Sc, it has 6 O at 2.12 to 2.32 Å, and one Li atom has moved 3.7 Å away from it. At a charge of +1, with two unpaired electrons and 33% of the atoms' spin on one Sc, it has 5 O at 2.14 to 2.19 Å, and one Li atom has moved 3.2 Å away from it. At a charge of 0, with three unpaired electrons, it has 6 O at 2.18 to 2.36 Å, and one Li atom has moved 2.9 Å away from it.", "At a charge of −1 it or the atoms near it can rearrange, but the best such structure that was found misses being stable by 0.15 eV where it comes nearest: it has 6 O at 2.14 to 2.60 Å, and one Li atom has moved 2.8 Å away from it.", "At a charge of +2 the defect can capture a hole from the valence-band top, which frees 4.65 eV. The atoms then move, by 0.9 amu^½ Å in mass-weighted distance, and give 0.69 eV to phonons, so the emission peaks at 3.96 eV. Of that relaxation, 0.34 eV is the correction for the cell's size, mostly for the ions' polarisation beyond it. The motion and its forces are only those within the cell. By the forces that set off that motion, the phonons' mean energy is 72 meV, and so the Huang–Rhys factor is 9.6. That makes the band 0.52 eV wide at half its height in the cold, and 0.56 eV at 300 K. The two states' parabolas cross 5.7 eV up, which is the classical barrier to capture without light. Any error in HSE06's gap passes into these energies. Stiff modes rule the phonons' mean energy, so the Huang–Rhys factor is a lower bound. The hole is taken from its band's edge, though by this method it first traps itself in this crystal, by 0.43 eV, which would lower the zero-phonon line by as much. In our tests in GaN, this method's emission peaks were 0.15 to 0.9 eV too low.", "These further numbers aren't settled. A state at a charge of −3 isn't counted, since a carrier is too loosely held for this method to be trusted on its energy. If it is counted, then by r²SCAN's own states, at +3, +2, +1, 0, −1, −2 and −3, (0/−3) lies 0.10 eV below the conduction-band bottom. A carrier in a wide orbital is counted from its band edge there, and moves with it from r²SCAN to HSE06. The energy of so spread an electron depends on the cell. At its one k-point, the perfect crystal's lowest empty level lies 0.38 eV above the conduction-band bottom.", "These numbers aren't settled, and are only for information. With the Fermi level at the valence-band top, the formation energy came out at 3.79 eV at a charge of 0 and 15.64 eV at −2. Counted from the valence-band top, the runs put the level (+1/0) at 5.65 eV.", "O₂ is taken as no richer than at 1000 K and 1 bar, and all else is at 0 K. With the Fermi level less than 3.85 eV above the valence-band top its energy is below zero, so it would form until it had pushed the Fermi level back.", "Each charge's spin was chosen at a k-point that splits degenerate levels, and in PBEsol unless another came close there, so a higher one may be the true one. Only its likeliest places were calculated, so a lower one may have been missed. At a charge of +3, +2, +1 and 0 it has pushed one Li so far that it may have taken that atom's site, and left that atom as the interstitial. The two may then cost less apart. Only the nearest neighbours are listed, so longer bonds may be left out. HSE06 often makes so wide a gap too narrow, by a few tenths of an eV or, in the widest, by over 2 eV, so levels may lie further from one edge or both than is given, and one just inside the true gap may be missed. The edges' error also passes into the formation energies of charged states, and of those with a shallow or localised carrier.", "The remaining notes are on the crystal's structure and ground state.", "Learned potentials relaxed some other structures of this formula and put them higher, and DFT didn't calculate them, so one may still be lower."], "on_the_method": {"known_error": "This sort of defect wasn't checked systematically, but donors' levels deeper than 0.1 eV were 0.4 eV from measured ones on average, and anion vacancies' 0.6 eV; formation energies were 0.5 eV off for Schottky and Frenkel pairs, nearly all in halides, and a like calculation of neutral oxygen vacancies was 0.8 eV off."}}, "run_times": {"this_property": ["Our DFT code, r²SCAN single point (8 atoms, 128 k-points): 4 s on 4 vCPUs (Intel Xeon 6975P-C).", "Our DFT code, HSE06 single point with band energies (8 atoms, 75 k-points, bands at 2 k-points): 14 s on 16 vCPUs (Intel Xeon).", "Our DFT code, r²SCAN single point with band energies (8 atoms, 245 k-points, bands at 4 k-points): 10 s on 4 vCPUs (Intel Xeon).", "Our DFT code, r²SCAN DFPT Γ-point phonons, permittivity and Born charges with their ground state (8 atoms, 128 k-points, further k-points of its own for the field's response): 22 s on 4 vCPUs (AMD EPYC).", "pydefect, finite-size charge corrections, 27 runs: 2 to 4 s each on 4 vCPUs (AMD EPYC), summing to 76 s.", "Its runs, timed or not, include those on the perfect crystal, and any on an element, but not those behind its hull of competing phases."]}}